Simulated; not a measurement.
{"formula": "TiNbC2", "space_group": "R-3m", "property": "surface energy and work function", "of": {"face": "(1 0 -1 1)", "termination": "half a plane of Nb, with C at 0.66 Å beneath it as cut"}, "method": {"name": "r²SCAN on a slab", "program": "dft", "known_error": "In our r²SCAN tests, work functions were 0.2 eV too low on average and up to 0.7 (37 faces of 16 crystals), and five elements' mean surface energies within 21% of measurement; compounds' are untested."}, "notes": ["The surface stress is rough: in our test on one face of a metal, it went from 0.8 to 1.9 N/m with the mesh and the thickness.", "The cut leaves half of one plane on each side, and a face that ends in a whole plane can have very different values.", "The slab is bare and stoichiometric. A learned potential (PET-OMat) chose its cut and starting positions, from which r²SCAN relaxed it. A reconstruction may have been missed, and no other thickness was tried."], "caution": "The crystal's structure or ground state is in some doubt; see the notes after the results.", "structure": {"cell": {"a": 3.12, "c": 15.244}, "sites": [["Ti", "3a", 0, 0, 0], ["Nb", "3b", 0, 0, 0.5], ["C", "6c", 0, 0, 0.2518]], "relaxed_in": "r²SCAN", "starting_structure": "a calculated one from the Materials Project", "slab": {"atoms": 48, "thickness_A": 16.0, "surface_cell": {"a": 5.39, "b": 6.24, "gamma": 73.2}}}, "values": {"surface_energy_J_per_m2": 2.98, "work_function_eV": 2.54, "tensile_surface_stress_averaged_over_directions_N_per_m": 0.7, "outer_atoms_move_out_from_slab_middle_A": {"Nb": -0.15}}, "ground_state": {"method": "r²SCAN", "program": "dft", "energy_above_hull_meV_per_atom": 7, "magnetic_order": "none"}, "notes_on_the_results": {"notes": ["The cut breaks 18.6 Nb–C (2.22 Å), 18.6 Nb–Nb (3.12 Å), 18.6 Ti–Nb (3.11 Å), 12.4 Ti–C (2.19 Å) and 12.4 Ti–Ti (3.12 Å) bonds per nm², for the two new faces together.", "Another cut of this face gives 3.39 J/m², as the mean of its two sides.", "Another cut of this face gives 3.07 J/m².", "The remaining notes are on the crystal's structure and ground state.", "The crystal lies 7 meV per atom above another structure of this formula, one from our own calculations in space group I4_1/amd."]}, "run_times": {"this_property": ["The learned potential PET-OMat, first guess at the structure, which DFT may not use (4 atoms): 8 s on 4 vCPUs (Intel Xeon).", "The learned potential PET-OMat, screening and relaxations of candidate slabs, 3 runs (at most 112 atoms): from 18 s (1 face) to 67 s (12 faces) on 16 vCPUs (AMD EPYC), summing to 2.2 min.", "r²SCAN relaxation in a fixed cell (28 atoms, 72 k-points, cell with vacuum, 6 steps): 23 s on 16 vCPUs (AMD EPYC).", "r²SCAN single point, 2 runs: 65 s (4 atoms, 4,860 k-points) and 1.7 min (28 atoms, 162 k-points, cell with vacuum) on 4 vCPUs (Intel Xeon).", "r²SCAN relaxation in a fixed cell, 4 runs (cell with vacuum): from 22 s (24 atoms, 84 k-points, 5 steps) to 76 s (48 atoms, 42 k-points, 7 steps) on 16 vCPUs (AMD EPYC), summing to 3.3 min.", "r²SCAN single point, 6 runs: from 20 s (8 atoms, 2,340 k-points) to 82 s (48 atoms, 99 k-points, cell with vacuum) on 16 vCPUs (AMD EPYC), summing to 4.3 min.", "r²SCAN single point (4 atoms, 4,950 k-points): 44 s on 4 vCPUs (AMD EPYC).", "Together these used 3.0 vCPU-hours.", "These runs were for 5 cuts of its faces together."]}}